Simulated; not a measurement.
{"formula": "LaCu3Ge", "space_group": "Cmcm", "property": "optical response and colour of a metal", "method": {"name": "r²SCAN", "program": "dft", "known_error": "In our tests on 21 metals, its reflectance near 633 nm missed the measured one by 4 percentage points in the median, but by 19 to 28 in copper, TiN and AuAl₂, and in an earlier test by 38 in VN."}, "notes": ["The spectrum is that of independent particles, without local fields or spin–orbit coupling. The free electrons' damping isn't calculated, but taken as 0.1 eV. The transitions between bands are smeared by 0.1 eV, and their lifetimes, which would smooth peaks and dips, are left out.", "A reflectance is a flat surface's at normal incidence, and the colour is that of its mirror reflection in daylight. They and ε are means over polarisations. The film is free-standing and has that mean ε, and the sunlight is AM1.5G. The sphere is far smaller than the wavelength, and a value for a range is a mean over photon energy. The dip is the lowest clear local minimum from 390 to 750 nm, and its place is only rough.", "r²SCAN puts the filled d bands of Cu too high, so any transitions from them begin too low, in a true metal by some tenths of an eV. r²SCAN misplaces the f levels of La, so the transitions from or to them are unreliable.", "The lowest plasmon is taken as the first energy at which ε₁ rises through zero with an ε₂ under 2, or under 5 if that zero is sharp. The strongest peak of energy loss can lie far higher. Over 8 eV ε₁ often grazes zero, so the plasmon can be many eV wide, and another zero could have counted. Its energy hasn't been tested against measurement."], "structure": {"cell": {"a": 6.181, "b": 9.638, "c": 5.936}, "sites": [["La", "4c", 0, 0.2322, 0.25], ["Cu", "4c", 0, 0.9011, 0.25], ["Cu", "8e", 0.2847, 0, 0], ["Ge", "4c", 0, 0.649, 0.25]], "relaxed_in": "r²SCAN", "starting_structure": "a calculated one from the Alexandria database"}, "values": {"unscreened_plasma_energy_of_free_electrons_eV": 3.61, "least_unscreened_plasma_energy_over_polarisations_eV": 3.29, "polarisation_of_plasmon_and_onset": "along b", "lowest_plasmon_eV": 13.72, "interband_onset_eV": null, "reflectance_percent": {"450 nm": 43, "550 nm": 50, "633 nm": 62, "650 nm": 64}, "permittivity_at_633_nm": {"ε1": -8.2, "ε2": 13}, "dip_in_reflectance": {"wavelength_nm": 480, "reflectance_percent": 42}, "interband_ε2": {"0.5 eV": 73, "0.75 eV": 48, "1 eV": 36, "1.25 eV": 31, "1.5 eV": 23, "2 eV": 12, "3 eV": 11, "5 eV": 8.1}, "plasmonic_quality_−ε1/ε2_at_633_nm": 0.63, "colour_CIELAB": {"L*": 77, "a*": 7, "b*": 9, "C*": 12}, "sunlight_absorbed_by_an_opaque_piece_percent": 40, "daylight_through_a_10_nm_film_percent": 38, "width_of_hyperbolic_range_eV": 0.0, "absorption_of_a_small_sphere_in_water_um2_per_um3": {"400 to 700 nm": 22, "700 to 1350 nm": 5.2}, "mean_interband_ε2_from_800_to_2500_nm": 39}, "ground_state": {"method": "r²SCAN", "program": "dft", "energy_above_hull_meV_per_atom": 96, "magnetic_order": "none"}, "notes_on_the_results": {"notes": ["The free electrons' plasma energy is 3.61 eV (3.3 along a, 3.8 along b and 3.7 along c). The plasmon is given for light polarised along b, where the crystal conducts best. That polarisation's ε₁ first rises through zero at 2.58 eV, but with an ε₂ of 8.5 that is too damped to count as a plasmon. The lowest zero that is sharp, or has little loss, is the plasmon at 13.72 eV.", "For light polarised along b, the ε₂ of the transitions between bands is already over 1 at 0.3 eV, the lowest energy that is looked at, so no onset is given. A clear window, in which it stays under 1 just above the plasmon, is looked for only where the plasmon lies under 5 eV.", "At 633 nm, by axis, ε is −6.0 + 13i along a, −12 + 12i along b and −7.1 + 14i along c. Depending on the polarisation, it reflects 58% along a, 69% along b and 60% along c, a contrast of 11 points.", "The absorption of a small sphere of it in water has no strong, clear peak between 0.5 and 5 eV, but rises to 57 μm² per μm³ by 5 eV. The sphere's plasmon needs ε₁ near −3.5 and a small ε₂.", "From 4.30 eV to 5.31 eV, ε₁ is negative for one polarisation and positive for another, and that is the widest of several such stretches. But to count as hyperbolic it has to be larger in size than ε₂ in both, and no such range is 0.05 eV wide. Within that stretch it comes nearest at 4.72 eV, where ε is 1.4 + 9.0i along a, −1.3 + 8.6i along b and 0.52 + 7.9i along c."]}, "run_times": {"this_property": ["r²SCAN single point with independent-particle optics (10 atoms, 360 k-points, 180-point k-mesh for the optics, 161 bands, k·p interpolation between the k-points): 2.3 min on 4 vCPUs (AMD EPYC)."]}}